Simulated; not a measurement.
{"formula": "RbTlMgCl6", "space_group": "P312", "property": "refractive index and optical absorption", "method": {"name": "r²SCAN+rVV10 by independent particles, moved to HSE06's gap, without excitons, local fields, phonons or spin–orbit coupling", "program": "dft", "known_error": "In our tests on 54 crystals with direct gaps over 1.2 eV, it missed the refractive index measured below the gap by 3% on average, while Abbe numbers were about a quarter too high, and absorption near the edge was often only half the measured."}, "notes": ["If p, d or f levels of Tl form a band edge, spin–orbit coupling mixes them, which can brighten a weak or forbidden transition, though not one that parity forbids, and can shrink the spread between polarisations.", "The onsets share the error of HSE06's gap. In our tests on 150 semiconductors to which it gave 1 to 4 eV, HSE06 missed the measured gap by 0.3 eV on average, and was up to about 1 eV too narrow in ionic ones.", "The remaining notes are on the crystal's structure and ground state.", "The gap of a halide in r²SCAN+rVV10 is typically 25 to 35% too narrow, by our tests."], "structure": {"cell": {"a": 6.605, "c": 7.167}, "sites": [["Rb", "1a", 0, 0, 0], ["Tl", "1d", "1/3", "2/3", 0.5], ["Mg", "1f", "2/3", "1/3", 0.5], ["Cl", "6l", 0.3764, 0.0113, 0.2952]], "relaxed_in": "r²SCAN+rVV10", "starting_structure": "a calculated one from the Alexandria database"}, "values": {"refractive_index_at_long_wavelengths": 1.73, "electronic_permittivity": 3.01, "refractive_index_at_589_nm": 1.78, "refractive_index_at_589_nm_by_polarisation": {"across c": 1.8, "along c": 1.75}, "birefringence_at_long_wavelengths": 0.035, "birefringence_at_589_nm": 0.046, "abbe_number": 21, "onset_of_direct_absorption_at_1_per_μm_eV": 3.79, "onset_above_band_gap_eV": 0.08, "onset_of_direct_absorption_at_10_per_μm_eV": 4.07, "direct_absorption_at_589_nm_per_μm": 0, "efficiency_of_an_ideal_solar_cell_0.5_μm_thick_by_direct_absorption_percent": 0.3}, "ground_state": {"method": "r²SCAN+rVV10", "program": "dft", "energy_above_hull_meV_per_atom": 16, "magnetic_order": "none"}, "notes_on_the_results": {"notes": ["Every transition is moved up by 0.80 eV, which makes the least direct gap 3.72 eV, as in HSE06. That is also its band gap, to within 0.02 eV.", "The transition across r²SCAN+rVV10's least direct gap, at Γ, is weak: its Kane energy 2|p|²/m is 0.29 eV, as a mean over polarisations (0.43 across c and 0.00 along c). That is summed over the 2 transitions within about 0.03 eV of the lowest. The first transition at that point whose mean Kane energy is 1 eV or more lies 0.26 eV higher.", "Some polarisation reaches 1 per μm at 3.76 eV, and at 3.98 eV all of them do, a spread of 0.22 eV. By axis, it is first reached at 3.76 eV across c and 3.98 eV along c.", "Up to 11 eV, the mean ε₂, smoothed by 0.1 eV, has peaks of 2.1 at 4.5 eV, 4.5 at 6.2 eV, 4.4 at 9.1 eV and 3.5 at 10.3 eV."]}, "run_times": {"this_property": ["HSE06 single point with band energies (9 atoms, 4×4×4 k-mesh, bands at 1 k-point): 13 s on 16 vCPUs (AMD EPYC).", "r²SCAN+rVV10 single point with independent-particle optics (9 atoms, 81 k-points, 85 bands, k·p interpolation between the k-points): 29 s on 4 vCPUs (AMD EPYC).", "r²SCAN+rVV10 single point with independent-particle optics (9 atoms, 81 k-points, 1 k-point for the optics, 21 empty bands): 20 s on 4 vCPUs (AMD EPYC).", "Together these used 6.7 vCPU-minutes."]}}